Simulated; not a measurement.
{"formula": "Mg2Pd8Te", "space_group": "Immm", "property": "plasma frequency and Fermi velocity", "method": {"name": "r²SCAN", "program": "The DFT code and BoltzTraP2 26.3.1", "known_error": "In our tests on 28 metals, its plasma frequencies missed the measured ones by 13% in the median and were mostly too high, most of all in the magnets Fe and FeSn, at 1.7 and 2.6 times the measured."}, "notes": ["BoltzTraP2 interpolated the bands from 1331 irreducible k-points. The sums over the Fermi surface are at 300 K, without spin–orbit coupling. The plasma frequency is Drude's, unscreened. All electrons are taken to have one mean free path λ, which isn't calculated. Correlations that make electrons heavier are left out."], "values": {"plasma_frequency_eV": 3.85, "rms_fermi_velocity_1e5_m_per_s": 5.34, "resistivity_times_mean_free_path_1e-16_ohm_m2": 18.5, "lowest_plasma_frequency_eV": 3.62, "highest_plasma_frequency_eV": 4.04, "resistivity_times_mean_free_path_along_best_axis_1e-16_ohm_m2": 16.9, "resistivity_times_mean_free_path_along_worst_axis_1e-16_ohm_m2": 21.5}, "structure": {"cell": {"a": 4.531, "b": 5.763, "c": 13.827}, "sites": [["Mg", "4i", 0, 0, 0.1875], ["Pd", "4g", 0, 0.239, 0], ["Pd", "4j", 0.5, 0, 0.319], ["Pd", "8l", 0, 0.2638, 0.3527], ["Te", "2c", 0.5, 0.5, 0]], "relaxed_in": "r²SCAN", "starting_structure": "a calculated one from the Alexandria database"}, "ground_state": {"method": "r²SCAN", "program": "dft", "energy_above_hull_meV_per_atom": 63, "magnetic_order": "none"}, "notes_on_the_results": {"notes": ["The plasma frequency is 4.04 eV along c, 3.87 along a and 3.62 along b, with a root mean square of 3.85. On their own k-mesh, these sums have 0.33 states per eV and atom at the Fermi level.", "The resistivity times λ is 16.9 × 10⁻¹⁶ Ω m² along a, 17.8 along c and 21.5 along b, with a harmonic mean of 18.5."]}, "run_times": {"this_property": ["r²SCAN single point with band energies, 8 runs (11 atoms, 240 k-points): from 10 s (bands at 192 k-points) to 40 s (bands at 320 k-points) on 16 vCPUs, summing to 3.3 min.", "BoltzTraP2, band interpolation and Boltzmann transport, 4 runs (11 atoms, 5 bands): from 6 s (77 irreducible k-points) to 12 s (1,331 irreducible k-points) on 4 vCPUs (AMD EPYC), summing to 34 s.", "Together these used 55 vCPU-minutes."]}}